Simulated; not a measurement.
{"formula": "Hf2MnAl3", "space_group": "R-3m", "property": "altermagnetism and spin splitting", "method": {"name": "r²SCAN", "program": "dft", "known_error": "Its classing of a given order agreed with a second analysis for all 137 antiferromagnets in our tests, so it is as sure as the calculated order and structure."}, "notes": ["The values leave out spin–orbit coupling.", "The remaining notes are on the crystal's structure and ground state.", "r²SCAN can give a metal moments that are too large, or that the real one lacks, and can choose the wrong order."], "caution": "The crystal's structure or ground state is in some doubt; see the notes after the results.", "structure": {"cell": {"a": 5.256, "c": 12.74}, "sites": [["Hf", "6c", 0, 0, 0.3729], ["Mn", "3a", 0, 0, 0], ["Al", "9d", 0.5, 0, 0.5]], "relaxed_in": "r²SCAN", "starting_structure": "a calculated one from the Alexandria database"}, "values": {"is_altermagnet": false, "largest_spin_moment_within_a_sphere_μB": 3.25}, "ground_state": {"method": "r²SCAN", "program": "dft", "energy_above_hull_meV_per_atom": 8, "magnetic_order": "antiferromagnetic"}, "notes_on_the_results": {"notes": ["In the calculated order, spins are opposed in 1/6 of the Mn–Mn pairs at 5.22 Å and in 1/3 at 5.26 Å. The real crystal's pattern can be another.", "It isn't an altermagnet, since a translation takes one spin's atoms to the other's, which makes the two spins' bands the same at every k-point. None of the orders that were searched is one.", "The remaining notes are on the crystal's structure and ground state.", "The crystal lies 8 meV per atom above another structure of this formula, one from Alexandria in space group P6_3/mmc.", "In its magnetic order, a distortion strains the crystal by up to 0.2% and shifts atoms by up to 0.03 Å, which is averaged out in the structure that is given."]}}